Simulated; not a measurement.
{"formula": "La2ScAg2", "space_group": "P4/mbm", "property": "Bader charges", "method": {"name": "r²SCAN, with Bader's analysis of the density", "program": "our DFT code", "known_error": "In our tests on over 100 crystals, our DFT code's and VASP's mean charges of an element differed by 0.01 e in the median, and by about 0.3 e at most, in perchlorates, where our DFT code's match a calculation with all the electrons."}, "notes": ["A Bader charge is not an oxidation state: in a salt it's usually smaller, and in an alloy it also counts how the atoms share the space.", "Our own script averages the atoms' charges, and gives any maximum of the density on a bond between two like atoms of a non-metal or metalloid to those atoms.", "Electrons between the atoms, as in an electride, count as an atom's unless the density has a maximum there."], "structure": {"cell": {"a": 8.348, "c": 3.991}, "sites": [["La", "4g", 0.1784, 0.6784, 0], ["Sc", "2b", 0, 0, 0.5], ["Ag", "4h", 0.3769, 0.8769, 0.5]], "relaxed_in": "r²SCAN", "starting_structure": "a calculated one from the Alexandria database"}, "values": {"mean_charges_e": {"La": 1.19, "Sc": 0.68, "Ag": -1.53}, "mean_basin_volumes_Å3": {"La": 26.0, "Sc": 23.6, "Ag": 31.7}}, "ground_state": {"method": "r²SCAN", "program": "our DFT code", "energy_above_hull_meV_per_atom": 63, "magnetic_order": "none"}, "run_times": {"this_property": ["Our DFT code, r²SCAN single point with Bader charges (10 atoms, 350 k-points): 41 s on 4 vCPUs (AMD EPYC)."]}}